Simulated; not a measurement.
{"formula": "Rb2PtF8", "space_group": "C2/m", "property": "altermagnetism and spin splitting", "method": {"name": "r²SCAN", "program": "dft", "known_error": "Its classing of a given order agreed with a second analysis for all 137 antiferromagnets in our tests, so it is as sure as the calculated order and structure."}, "notes": ["These values belong to the calculated collinear order, which may well not be the real one, and another order would have others.", "The values leave out spin–orbit coupling.", "The remaining notes are on the crystal's structure and ground state.", "The magnetic orders were compared without spin–orbit coupling, which is strong on Pt, and can change which is lowest.", "r²SCAN can choose the wrong magnetic order, or give one to a crystal that really has none."], "caution": "The crystal's structure or ground state is in some doubt; see the notes after the results.", "values": {"is_altermagnet": false, "largest_spin_moment_within_a_sphere_μB": 0.48}, "structure": {"cell": {"a": 11.564, "b": 8.287, "c": 5.065, "beta": 113.6}, "sites": [["Rb", "4i", 0.3288, 0, 0.7021], ["Pt", "2a", 0, 0, 0], ["F", "4i", 0.0964, 0, 0.7776], ["F", "4i", 0.4334, 0, 0.3029], ["F", "8j", 0.111, 0.1595, 0.2426]], "relaxed_in": "r²SCAN", "starting_structure": "a calculated one from the Alexandria database"}, "ground_state": {"method": "r²SCAN", "program": "dft", "energy_above_hull_meV_per_atom": 41, "magnetic_order": "antiferromagnetic", "kind_of_order_is_decided_in_this_method": false}, "notes_on_the_results": {"notes": ["In the calculated order, spins are opposed in all of the Pt–Pt pairs at 5.07 Å and in half at 7.11 Å. The real crystal's pattern can be another.", "It isn't an altermagnet, since a translation takes one spin's atoms to the other's, which makes the two spins' bands the same at every k-point. None of the orders that were searched is one.", "The remaining notes are on the crystal's structure and ground state.", "Started from a learned potential's guess instead, DFT relaxes the crystal into another form, with space group C2/m and 17.62 Å³ per atom, which is 17 meV per atom lower, and which the energy above the hull doesn't count.", "Without a U, the gap in r²SCAN of a compound with moments on an open d shell can be several times too narrow.", "By the formula's charges, its Pt has four 5d electrons, and in an octahedron spin–orbit coupling usually leaves such an ion with no moment (J = 0). So the real crystal may well have no moments on Pt, and no order of them. In our tests K₂OsBr₆ and Ba₂YIrO₆ kept their moments even with the coupling, though both are really non-magnetic (Warzanowski et al., doi:10.1103/PhysRevB.108.125120, 2023; and Hammerath et al., arXiv:1707.06027, 2017)."]}}